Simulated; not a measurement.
{"formula": "Ca2Rh3Al9", "space_group": "C2/c", "property": "Bader charges", "method": {"name": "r²SCAN, with Bader's analysis of the density", "program": "our DFT code", "known_error": "In our tests on over 100 crystals, our DFT code's and VASP's mean charges of an element differed by 0.01 e in the median, and by about 0.3 e at most, in perchlorates, where our DFT code's match a calculation with all the electrons."}, "notes": ["Sites are numbered by element in the order of the structure's list, and are given only where an element's atoms differ by 0.05 e or more.", "A Bader charge is not an oxidation state: in a salt it's usually smaller, and in an alloy it also counts how the atoms share the space.", "Our own script averages the atoms' charges, and gives any maximum of the density on a bond between two like atoms of a non-metal or metalloid to those atoms.", "Electrons between the atoms, as in an electride, count as an atom's unless the density has a maximum there."], "structure": {"cell": {"a": 13.083, "b": 7.491, "c": 10.576, "beta": 114.24}, "sites": [["Ca", "8f", 0.169, 0.0832, 0.2492], ["Rh", "4c", 0.25, 0.25, 0], ["Rh", "8f", 0.0861, 0.2417, 0.5006], ["Al", "4e", 0, 0.3702, 0.25], ["Al", "8f", 0.0604, 0.0865, 0.9303], ["Al", "8f", 0.0981, 0.4168, 0.0494], ["Al", "8f", 0.1033, 0.3151, 0.7478], ["Al", "8f", 0.2255, 0.4182, 0.4338]], "relaxed_in": "r²SCAN", "starting_structure": "a calculated one from the Alexandria database"}, "values": {"mean_charges_e": {"Ca": 1.29, "Rh": -4.09, "Al": 1.08}, "charges_of_unlike_sites_e": {"Al1": 0.71, "Al2": 1.24, "Al3": 1.3, "Al4": 0.69, "Al5": 1.25}, "mean_basin_volumes_Å3": {"Ca": 13.1, "Rh": 35.0, "Al": 11.7}}, "ground_state": {"method": "r²SCAN", "program": "our DFT code", "energy_above_hull_meV_per_atom": 12, "magnetic_order": "none"}, "run_times": {"this_property": ["Our DFT code, r²SCAN single point with Bader charges (28 atoms, 200 k-points): 55 s on 16 vCPUs (Intel Xeon)."]}}